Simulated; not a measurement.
{"formula": "Ba3Nb5O15", "space_group": "P4/mbm", "property": "orbital make-up of the electronic states", "method": {"name": "r²SCAN, with Löwdin's projections of the states", "program": "our DFT code", "known_error": "In our tests on 61 crystals, our DFT code and VASP agreed within 0.05 eV on a centre and 1 point on a share nine times in ten, but another choice of orbitals often changes a share by 10 to 60% of itself, and typically moves a centre by 0.1 eV, or by 0.3 for an early metal's d and 0.7 for a metal's p."}, "notes": ["Our DFT code projects the states on free atoms' orbitals, made orthogonal by Löwdin's method, and our own script averages over energy, so counts and shares are approximate.", "A shell's centre is the mean energy of the middle 80% of its filled states, over all its element's atoms, and its marks are the means around their 10% and 90% points. Its count includes its share of the bonds, so a formally empty shell has one too.", "What a shell has below the lowest energy that is counted, as in the 2s bands of N, O and F, is left out, so its count can be short.", "Energies are from the Fermi level, and states are counted down to −12 eV, or −17 for Ba 5p. A shell may have gaps between its marks, so its centre is a mean and needn't be a level. Weight in a distant band can pull a mark far out, and the centre too.", "Densities of states are of both spins, and are converged to about 5%, except beside narrow peaks and in dips. Those at the Fermi level are averaged over about 0.1 eV, so beside a steep edge they take in its tail.", "The rest of the states lies in shells that aren't named, such as most elements' outer s, or in no orbital, as between the atoms. Most metals' empty p shells aren't projected on, so their neighbours' counts and shares take in part of that weight.", "The empty d shell of Ba is projected on for the shares, and not for the counts.", "The d shell of Ba is wide enough to take in part of the neighbours' states, so its weight at the Fermi level can be too high.", "These states are calculated without spin–orbit coupling, which would split Ba 5p."], "caution": "The crystal's structure or ground state is in some doubt; see the notes after the results.", "structure": {"cell": {"a": 12.644, "c": 3.987}, "sites": [["Ba", "2a", 0, 0, 0], ["Ba", "4g", 0.169, 0.669, 0], ["Nb", "2c", 0, 0.5, 0.5], ["Nb", "8j", 0.0772, 0.2132, 0.5], ["O", "2d", 0, 0.5, 0], ["O", "4h", 0.2805, 0.7805, 0.5], ["O", "8i", 0.0779, 0.2087, 0], ["O", "8j", 0.0071, 0.6565, 0.5], ["O", "8j", 0.0687, 0.8601, 0.5]], "relaxed_in": "r²SCAN", "starting_structure": "a calculated one from the Materials Project"}, "values": {"filled_shells": {"Ba 5p": {"electrons_per_atom": 5.9, "centre_eV": -13.43, "lower_mark_eV": -13.9, "upper_mark_eV": -11.7}, "Nb 4d": {"electrons_per_atom": 2.6, "centre_eV": -6.25, "lower_mark_eV": -7.8, "upper_mark_eV": -3.0}, "O 2p": {"electrons_per_atom": 4.9, "centre_eV": -5.02, "lower_mark_eV": -7.2, "upper_mark_eV": -3.4}}, "states_at_the_fermi_level_per_eV_per_atom": 0.11, "mean_states_per_eV_per_atom_in_ranges_from_the_fermi_level": {"−1.5 to 0 eV": 0.029, "−0.3 to 0 eV": 0.11, "0 to 0.3 eV": 0.15, "0 to 1.5 eV": 0.35}, "shares_at_the_fermi_level_percent": {"Nb 4d": 89, "O 2p": 9, "Ba 5d": 1, "the rest": 1}, "states_at_the_fermi_level_per_eV_per_atom_of_its_element": {"Ba 5d": 0.01, "Nb 4d": 0.45, "O 2p": 0.015}}, "ground_state": {"method": "r²SCAN", "program": "our DFT code", "energy_above_hull_meV_per_atom": 1, "magnetic_order": "none"}, "notes_on_the_results": {"notes": ["Within 1.5 eV of the Fermi level the density of states, per eV and atom and averaged over about 0.1 eV, is highest (0.58) at +1.20 eV. Unaveraged, it is under 0.002, as in a gap or a very light band, from about −2.74 to −0.49 eV.", "The remaining notes are on the crystal's structure and ground state.", "The ground state's Fermi level lies about 0.5 eV above a gap of about 2.3 eV, with 2 electrons between them for every 46 atoms. A functional without exact exchange, or a high symmetry, can spread out a carrier that the real crystal traps."]}, "run_times": {"this_property": ["Our DFT code, r²SCAN single point with density of states, 2 runs (46 atoms, 81 k-points, 612-point k-mesh for the density of states): 3.3 to 4.2 min each on 16 vCPUs (Intel Xeon).", "Of these, the runs added for the analysis of the shells used 53 vCPU-minutes.", "Of these, the runs added for the analysis of the Fermi level used 67 vCPU-minutes."]}}